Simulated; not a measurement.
{"formula": "Ba2AuP", "space_group": "Fm-3m", "property": "refractive index and optical absorption", "method": {"name": "r²SCAN+rVV10 by independent particles, moved to HSE06's gap, without excitons, local fields, phonons or spin–orbit coupling", "program": "dft", "known_error": "In our tests on 54 crystals with direct gaps over 1.2 eV, it missed the refractive index measured below the gap by 3% on average, while Abbe numbers were about a quarter too high, and absorption near the edge was often only half the measured."}, "notes": ["The onsets share the error of HSE06's gap. In our tests on 150 semiconductors to which it gave 1 to 4 eV, HSE06 missed the measured gap by 0.3 eV on average, and was up to about 1 eV too narrow in ionic ones.", "Coordinates of k are in the reciprocal axes of the conventional cell."], "caution": "Some of these results are doubtful; see the notes after them.", "values": {"refractive_index_at_long_wavelengths": 3.82, "electronic_permittivity": 14.6, "refractive_index_at_589_nm": 3.25, "abbe_number": null, "onset_of_direct_absorption_at_1_per_μm_eV": 1.3, "onset_above_band_gap_eV": 0.27, "onset_of_direct_absorption_at_10_per_μm_eV": 1.36, "direct_absorption_at_589_nm_per_μm": 46, "efficiency_of_an_ideal_solar_cell_0.5_μm_thick_by_direct_absorption_percent": 24.1}, "structure": {"cell": {"a": 7.822}, "sites": [["Ba", "8c", 0.25, 0.25, 0.25], ["Au", "4a", 0, 0, 0], ["P", "4b", 0.5, 0.5, 0.5]], "relaxed_in": "r²SCAN+rVV10", "starting_structure": "a calculated one from the Alexandria database"}, "ground_state": {"method": "r²SCAN+rVV10", "program": "dft", "energy_above_hull_meV_per_atom": 33, "magnetic_order": "none"}, "notes_on_the_results": {"notes": ["Every transition is moved up by 0.18 eV, which makes the least direct gap 1.30 eV, as in HSE06. The band gap in HSE06 is 1.03 eV, and without phonons nothing is absorbed between the two.", "The transition across r²SCAN+rVV10's least direct gap, at a point near k = (0.47, 0, 0), is allowed: its Kane energy 2|p|²/m is 5.12 eV, as a mean over polarisations.", "Up to 8 eV, the mean ε₂, smoothed, has peaks of 23 at 1.8 eV, 19 at 2.7 eV and 10 at 5.9 eV.", "Light of 589 nm lies above the direct gap, so the index there is the real part of a complex one, which we haven't tested and which can change fast with the wavelength. The index rises by 0.2710 from 656 to 486 nm, for an Abbe number of 8.3, which doesn't count, since the crystal absorbs at or near those wavelengths.", "Sunlight (AM1.5G) offers 46.7 mA/cm² above the band gap of 1.03 eV, of which a film 500 nm thick on a mirror, with no reflection at its front, absorbs 35.8 by direct transitions. With only the radiative loss of a perfect absorber with that gap, a film's efficiency would be 24.1%.", "Spin–orbit coupling, which is left out, narrows the least direct gap by 0.06 eV, and may move the onsets by as much.", "The remaining notes are on the crystal's structure and ground state.", "An estimate puts this formula's other structure higher. It rests on a stored DFT result in the DFT code's r²SCAN, shifted by a fit to the scale of the DFT code's r²SCAN+rVV10. Only the shift depends on a structure that a learned potential relaxed.", "At its size, the gap in r²SCAN+rVV10 is typically 20 to 40% too narrow, by our tests, and can be under half the real one."]}, "run_times": {"this_property": ["HSE06 single point with band energies (4 atoms, 5×5×5 k-mesh, bands at 5 k-points): 24 s on 16 vCPUs (AMD EPYC).", "r²SCAN+rVV10 single point with independent-particle optics, 2 runs (4 atoms, 5×5×5 k-mesh): 11 s (1 k-point for the optics, 18 empty bands) and 48 s (32 empty bands) on 4 vCPUs (AMD EPYC).", "Together these used 10 vCPU-minutes."]}}